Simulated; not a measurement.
{"formula": "AgCrTeO6", "space_group": "Cc", "property": "magnetic ground state among collinear orders", "method": {"name": "r²SCAN", "program": "dft", "known_error": "On insulators without a U in our tests, it told rightly whether a magnet has a net moment or is an antiferromagnet in 124 of 135, missed measured ordered moments by 0.4 μB on average, and gave an order to 9 of 22 that really have none. Its competing phases and elements may have used one too. Put on one zero, their energies agreed within 0.13 meV per atom in nine of ten, but about one magnetic run in fifty ended in another state."}, "notes": ["The moments are spins alone, and a site's is that within a sphere whose radius is about 0.4 of its atom's shortest bond.", "A label such as O1 counts that element's sites, in the structure's order.", "The values with spin–orbit coupling rest on a further run, with no atom moved and the spins started along c. All the others leave it out."], "caution": "Some of these results are doubtful; see the notes after them.", "values": {"magnetic_order": "antiferromagnetic", "kind_of_order_is_decided_in_this_method": true, "net_moment_μB_per_formula_unit": 0.0, "site_moments_μB": {"Ag": [0.4, -0.4], "Cr": [1.59, -1.59], "O1": [0.05, -0.05], "O6": [0.07, -0.07], "O3": [0.07, -0.07], "O5": [0.05, -0.05], "O2": [0.08, -0.08], "O4": [0.07, -0.07]}, "with_spin_orbit": {"sizes_of_spin_moments_μB": {"Ag": 0.39, "Cr": 1.59}}, "without_it_on_the_same_k_points": {"sizes_of_spin_moments_μB": {"Ag": 0.4, "Cr": 1.59}}, "list_of_orders": [{"order": "parallel spins on Cr with Ag opposed", "energy_meV_per_magnetic_atom": -92}, {"order": "the ground state's order (spins opposed in none of the Cr–Cr pairs at 5.10 Å, all at 5.47 Å and all at 5.62 Å)", "energy_meV_per_magnetic_atom": -81}, {"order": "spins opposed in 2/3 of the Cr–Cr pairs at 5.10 Å, all at 5.47 Å and none at 5.62 Å", "energy_meV_per_magnetic_atom": -74}, {"order": "spins opposed in 2/3 of the Cr–Cr pairs at 5.10 Å, none at 5.47 Å and all at 5.62 Å", "energy_meV_per_magnetic_atom": -63}, {"order": "parallel spins", "energy_meV_per_magnetic_atom": 0}]}, "structure": {"cell": {"a": 5.096, "b": 8.84, "c": 9.589, "beta": 93.42}, "sites": [["Ag", "4a", 0, 0.0018, 0], ["Cr", "4a", 0.0032, 0.3528, 0.2467], ["Te", "4a", 0.002, 0.3062, 0.7463], ["O", "4a", 0.1439, 0.4751, 0.8529], ["O", "4a", 0.1941, 0.1589, 0.8593], ["O", "4a", 0.1941, 0.2186, 0.354], ["O", "4a", 0.3037, 0.3389, 0.1313], ["O", "4a", 0.3068, 0.2781, 0.6369], ["O", "4a", 0.362, 0.0254, 0.1374]], "relaxed_in": "r²SCAN", "starting_structure": "a calculated one from the Open Quantum Materials Database"}, "ground_state": {"method": "r²SCAN", "program": "dft", "energy_above_hull_meV_per_atom": 59}, "notes_on_the_results": {"notes": ["By their coarse meshes of k-points, the list's energies can be several meV off.", "The crystal's relaxation began in space group P-31c with 18 atoms in the primitive cell, and didn't keep that symmetry.", "Spins are parallel out to 5.10 Å, and opposed in all of the Cr–Cr pairs at 5.46 Å and in all at 5.60 Å. The spins form alternating (001) layers, 4.8 Å apart.", "This is the lowest state found from 26 collinear starts. The list's distances and energies, per Cr, are from rougher runs with fewer k-points, on one structure close to the final one. With the two compared states relaxed and with the full k-points, this state lies 3.0 meV per Cr below the state whose large Cr spins are parallel. The list leaves out further states, from −57 up. In the list, the states at −92, −63 and 0 are metals.", "The starting structure's symmetry leaves electrons in a partly filled degenerate level, so strains that split it were tried too, and led to this state. Parallel spins weren't found with the same distortion, so the small difference between the two may hold more than a coupling of the spins.", "Without a U, the gap in r²SCAN of a compound with moments on an open d shell can be several times too narrow."]}}